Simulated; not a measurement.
{"formula": "CuAuSe2S2", "space_group": "P2_1/m", "property": "dielectric response", "method": {"name": "r²SCAN perturbation theory, at 0 K", "program": "dft", "known_error": "In our tests against measurements, in r²SCAN, electronic permittivities over 5, in transition metals' compounds, were typically 16% too high (12 crystals), and static ones under 20 in those compounds were 13% off (10, mostly measured at room temperature)."}, "notes": ["Our six compounds of Cu had electronic permittivities 15 to 38% too high.", "The indices and the reflectance, at normal incidence, hold well below the gap and above the vibrations, and the polarisability is by Clausius and Mossotti's relation. A single permittivity is a mean over directions, and the single index and the reflectance follow from the mean electronic permittivity. The principal indices are listed lowest first, and the birefringence is their spread.", "Tensors have x along a and y in the plane of a and b, and a Born tensor is that of the atom at its site's listed position, with a row for each direction of the field. An element's sites are numbered in the structure's order.", "The listed frequencies are harmonic, at Γ and transverse, with each degenerate set given once. Stability away from Γ wasn't calculated.", "The values leave out spin–orbit coupling.", "The remaining notes are on the crystal's structure and ground state.", "r²SCAN puts Cu's and Ag's filled d levels too high, so such a compound's gap is typically 0.6 to 1.1 eV too narrow, and can close."], "caution": "Some of these results are doubtful; see the notes after them.", "values": {"static_permittivity": 16.2, "electronic_permittivity": 14.8, "ionic_permittivity": 1.44, "refractive_index": 3.85, "principal_refractive_indices": [3.132, 3.996, 4.317], "birefringence": 1.185, "reflectance_below_the_gap": 0.345, "electronic_polarisability_Å3_per_formula_unit": 24.7, "static_permittivity_tensor": [[10.6, 0, 1.7], [0, 19.1, 0], [1.7, 0, 19.0]], "electronic_permittivity_tensor": [[10.1, 0, 1.5], [0, 16.0, 0], [1.5, 0, 18.4]], "born_charges_e": [{"site": "Cu", "mean": 0.6, "tensor": [[0.38, 0, 0.2], [0, 1.29, 0], [0.44, 0, 0.14]]}, {"site": "Au", "mean": 0.64, "tensor": [[0.28, -0.1, 0.79], [0.01, 0.39, -0.27], [0.56, 0.85, 1.23]]}, {"site": "Se", "mean": -0.11, "tensor": [[0.2, 0.68, -0.11], [1.17, 0.16, -0.09], [-0.45, 0.35, -0.68]]}, {"site": "S1", "mean": -0.21, "tensor": [[-0.4, 0, -0.31], [0, 0.08, 0], [-0.07, 0, -0.31]]}, {"site": "S2", "mean": -0.82, "tensor": [[-0.66, 0, -0.46], [0, -2.09, 0], [-0.04, 0, 0.3]]}], "infrared_active_frequencies_cm-1": [71, 74, 82, 88, 105, 105, 117, 119, 136, 168, 206, 222, 231, 246, 325, 331, 335, 339], "permittivity_that_each_adds": [0.04, 0.01, 0.05, 0.3, 0.05, 0.36, 0.01, 0.03, 0.21, 0.1, 0.07, 0.0, 0.04, 0.01, 0.0, 0.14, 0.01, 0.01], "other_optical_frequencies_cm-1": [73, 75, 85, 91, 107, 134, 165, 186, 193, 208, 228, 301, 313, 321, 330], "highest_polar_longitudinal_frequency_cm-1": 339}, "structure": {"cell": {"a": 4.376, "b": 7.243, "c": 7.947, "beta": 92.81}, "sites": [["Cu", "2e", 0.4926, 0.25, 0.34], ["Au", "2a", 0, 0, 0], ["Se", "4f", 0.1118, 0.5031, 0.3101], ["S", "2e", 0.5849, 0.25, 0.6278], ["S", "2e", 0.6802, 0.25, 0.0744]], "relaxed_in": "r²SCAN", "starting_structure": "a calculated one from the Open Quantum Materials Database"}, "ground_state": {"method": "r²SCAN", "program": "dft", "energy_above_hull_meV_per_atom": 42, "magnetic_order": "none"}, "notes_on_the_results": {"notes": ["The k-mesh may be coarse for the vibrations. It wasn't refined further, since a small error in their forces would change the static permittivity by under 4%.", "The least direct gap is only 0.64 eV in r²SCAN, whose gaps are usually too narrow, so the electronic permittivity and the figures that grow with it may be too large. In our tests r²SCAN's ε∞ was 7% above measurement in GaAs, but 29% in Cu₂O, whose band edge has d states.", "Of the 1.44 that the ions add to the mean permittivity, 0.36 comes from the vibration at 105 cm⁻¹ (kinetic energy 62% Se, 23% Au and 11% S), 0.30 from that at 88 cm⁻¹ (39% Au, 37% Cu and 17% Se) and 0.21 from that at 136 cm⁻¹ (62% Se and 33% Cu). The polar vibrations' mean frequency, weighted by what each adds and taken over inverse squares, is 115 cm⁻¹. That leaves out those under 82 cm⁻¹, which together add only 0.04.", "The lowest optical vibration's kinetic energy is 80% Au and 17% Se, and the highest one's 85% S and 10% Au.", "With so narrow a gap the electronic permittivity can be far off.", "The structure's symmetry forbids piezoelectricity."]}, "run_times": {"this_property": ["r²SCAN DFPT Γ-point phonons, permittivity and Born charges with their ground state (12 atoms, 160 k-points, further k-points of its own for the field's response): 4.0 min on 16 vCPUs (Intel Xeon)."]}}